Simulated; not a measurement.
{"formula": "K2TlInCl4", "space_group": "P2/m", "property": "band gap", "method": {"name": "HSE06, without phonons or spin–orbit coupling, but for the values that name the coupling", "program": "dft", "known_error": "In our tests on 150 semiconductors to which it gave 1 to 4 eV, HSE06 missed the measured gap by 0.3 eV on average, and was up to about 1 eV too narrow in ionic ones."}, "notes": ["The change that spin–orbit coupling makes to the gap is from HSE06 made self-consistent with it.", "In our tests on five halides of Tl or Pb, HSE06's gap with the coupling was 0.4 to 1.0 eV narrower than the measured one.", "Coordinates of k are in the reciprocal axes of the conventional cell."], "structure": {"cell": {"a": 7.652, "b": 4.419, "c": 7.806, "beta": 109.08}, "sites": [["K", "1a", 0, 0, 0], ["K", "1e", 0.5, 0.5, 0], ["Tl", "1f", 0, 0.5, 0.5], ["In", "1g", 0.5, 0, 0.5], ["Cl", "2m", 0.2543, 0, 0.7603], ["Cl", "2n", 0.2475, 0.5, 0.2399]], "relaxed_in": "r²SCAN+rVV10", "starting_structure": "a calculated one from the Alexandria database"}, "values": {"band_gap_eV": 3.92, "gap_type": "indirect", "valence_top_at": "zone-boundary point k = (0.5, 0.5, 0)", "conduction_bottom_at": "zone-boundary point k = (0, 0, 0.5)", "least_direct_gap_eV": 3.97, "least_direct_gap_at": "zone-boundary point k = (0, 0, 0.5)", "band_gap_with_spin_orbit_eV": 3.8, "least_direct_gap_with_spin_orbit_eV": 3.85}, "ground_state": {"method": "r²SCAN+rVV10", "program": "dft", "energy_above_hull_meV_per_atom": 53, "band_gap_eV": 3.34, "band_gap_with_spin_orbit_eV": 3.21, "magnetic_order": "none"}, "run_times": {"this_property": ["HSE06 single point with band energies, 2 runs (8 atoms): 5 s (18 k-points, bands at 2 k-points) and 17 s (30 k-points, bands at 8 k-points) on 16 vCPUs.", "HSE06+SOC single point with band energies (8 atoms, 18 k-points, bands at 2 k-points): 56 s on 16 vCPUs (Intel Xeon).", "Together these used 21 vCPU-minutes."]}}